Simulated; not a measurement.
{"formula": "Pt7Cu", "space_group": "Fm-3m", "property": "electron–phonon coupling and superconductivity", "method": {"name": "Harmonic phonons and their coupling to the electrons by linear response in r²SCAN, without spin–orbit coupling, and then the isotropic Eliashberg equations, with an assumed μ* of 0.13, the conventional value (arXiv:cond-mat/9604124), which we take at the phonons' root mean square energy", "program": "dft", "known_error": "In our tests on 39 superconductors it gave 0.3 to 5.5 times the measured transition temperature, and typically 1.3 times, on 20 its λ was typically 1.5 times the value inferred from experiment, and a few metals that hardly superconduct, or don't, got transitions of up to 12 K."}, "notes": ["The mesh of phonons stands for a supercell 11 Å wide. The electrons' smearing of 0.4 eV, with which the phonons were calculated, can hide a weak charge-density wave. For the sums over the Fermi surface, the phonons and their coupling were interpolated onto a much denser mesh.", "Spin–orbit coupling is left out, which may matter with Pt.", "Our own script gets the gap at 0 K, which is Δ and not 2Δ, from the isotropic transition by Mitrović's fit, the coherence length from that gap, and the penetration depth from λ and the plasma energy, as means over directions for a crystal without defects."], "caution": "Some of these results are doubtful; see the notes after them.", "values": {"electron_phonon_coupling_lambda": 0.46, "lambda_by_the_element_that_moves": {"Pt": 0.43, "Cu": 0.03}, "three_lowest_branches_share_of_lambda_percent": 26, "most_strongly_coupled_share_of_the_zone_that_gives_half_of_lambda_percent": 43, "superconducting_temperature_K": 0.55, "superconducting_temperature_at_other_mu_star_K": {"0.10": 1.0, "0.16": 0.24}, "superconducting_temperature_anisotropic_K": 0.77, "superconducting_temperature_by_mcmillans_formula_K": 0.62, "superconducting_temperature_by_allen_and_dynes_formula_K": 0.63, "superconducting_gap_meV": 0.084, "london_penetration_depth_nm": 32, "coherence_length_nm": 850, "sommerfeld_coefficient_with_phonon_enhancement_mJ_per_K2_per_mol_of_formula_units": 34, "states_of_both_spins_at_fermi_level_per_eV_per_atom": 1.24, "plasma_energy_eV": 7.3, "root_mean_square_fermi_speed_1e6_m_per_s": 0.5, "coupling_weighted_logarithmic_mean_phonon_energy_meV": 11, "coupling_weighted_root_mean_square_phonon_energy_meV": 13, "lambda_times_mean_square_phonon_energy_meV2": 77, "phonon_energy_below_which_half_of_lambda_lies_meV": 12, "highest_phonon_energy_meV": 26}, "structure": {"cell": {"a": 7.806}, "sites": [["Pt", "4a", 0, 0, 0], ["Pt", "24d", 0, 0.25, 0.25], ["Cu", "4b", 0.5, 0.5, 0.5]], "relaxed_in": "r²SCAN", "starting_structure": "a measured one from the Crystallography Open Database"}, "ground_state": {"method": "r²SCAN", "program": "dft", "energy_above_hull_meV_per_atom": 0, "magnetic_order": "none"}, "notes_on_the_results": {"notes": ["The density of states is averaged over much less than 0.1 eV, and a mean over that range differs from it.", "The anisotropic transition temperature is from equations that let the gap vary over the Fermi surface, and follow the density of states away from the Fermi level. At a quarter of that temperature, the middle 90% of the states at the Fermi level have gaps of 0.066 to 0.149 meV, a spread of 80% of their mean. With a transition under 1 K, that spread is unsure, and isn't among the values.", "With an eighth of the points on the mesh for the Fermi surface, λ comes out within 1%, and the transition within 0.1 K. The density of states on the mesh for the Fermi surface is 3% below the converged one, so λ is probably about as much too low. The figure that is given for the states at the Fermi level is the converged one, and not the mesh's. The phonons' own mesh wasn't refined."]}, "run_times": {"this_property": ["r²SCAN single point, 2 runs (8 atoms): 2 s (4×4×4 k-mesh) and 6 s (9×9×9 k-mesh) on 4 vCPUs.", "r²SCAN relaxation (8 atoms, 7×7×7 k-mesh, 3 steps): 10 s on 4 vCPUs (Intel Xeon Platinum 8375C).", "r²SCAN DFPT electron–phonon coupling with its ground state, Boltzmann resistivity and Eliashberg equations (8 atoms, 6×6×6 k-mesh, 2×2×2 q-mesh, 16×16×16 fine k- and q-mesh): 24 min on 16 vCPUs (AMD EPYC).", "Together these used 6.4 vCPU-hours."]}}